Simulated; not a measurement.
{"formula": "Cu2Co3Mn3O16", "space_group": "Cm", "property": "band gap", "method": {"name": "HSE06, without phonons or spin–orbit coupling", "program": "dft", "known_error": "In our tests on 44 magnetic insulators of 3d metals, HSE06 missed the measured gap, mostly an edge of absorption, by 0.7 eV on average, and was usually too wide."}, "notes": ["The least direct gap is taken within one spin.", "HSE06 can hold up moments and open a false gap in a compound that is really a metal, as many with one d electron or a mixed valence are.", "Coordinates of k are in the reciprocal axes of the conventional cell.", "The remaining notes are on the crystal's structure and ground state.", "r²SCAN binds monovalent Cu in oxides too weakly against divalent Cu and the metal, by about 0.1 eV for each Cu atom in our test against measurement. So it makes Cu₂O unstable against CuO and Cu, though the real one is stable.", "r²SCAN+U can choose the wrong magnetic order, or give one to a crystal that really has none."], "caution": "The crystal's structure or ground state is in some doubt; see the notes after the results.", "values": {"band_gap_eV": 1.43, "gap_type": "indirect, but nearly direct", "valence_top_at": "Γ", "conduction_bottom_at": "zone-boundary point k = (1, 0, 0)", "least_direct_gap_eV": 1.45, "least_direct_gap_at": "zone-boundary point k = (1, 0, 0)", "sizes_of_the_largest_moments_within_atomic_spheres_μB": {"Mn": 2.62, "Co": 0.97, "O": 0.53}}, "structure": {"cell": {"a": 9.736, "b": 5.607, "c": 8.76, "beta": 92.89}, "sites": [["Cu", "2a", 0, 0, 0], ["Cu", "2a", 0.3319, 0, 0.4982], ["Co", "2a", 0.4986, 0, 0.7783], ["Co", "4b", 0.0873, 0.2509, 0.2767], ["Mn", "2a", 0.8401, 0, 0.2716], ["Mn", "4b", 0.2472, 0.2471, 0.7733], ["O", "2a", 0.0075, 0, 0.3846], ["O", "2a", 0.1441, 0, 0.1494], ["O", "2a", 0.1754, 0, 0.6494], ["O", "2a", 0.3346, 0, 0.8851], ["O", "2a", 0.5138, 0, 0.3756], ["O", "2a", 0.6595, 0, 0.6659], ["O", "2a", 0.6671, 0, 0.166], ["O", "2a", 0.8347, 0, 0.8814], ["O", "4b", 0.0841, 0.258, 0.8803], ["O", "4b", 0.2543, 0.2505, 0.3797], ["O", "4b", 0.4022, 0.2159, 0.6462], ["O", "4b", 0.4281, 0.2744, 0.1486]], "relaxed_in": "r²SCAN+U (U = 2.3 eV on Co and 1.7 eV on Mn)", "starting_structure": "a calculated one from the Materials Project"}, "ground_state": {"method": "r²SCAN+U", "program": "dft", "energy_above_hull_meV_per_atom": 175, "band_gap_eV": 0.43, "magnetic_order": "ferrimagnetic", "kind_of_order_is_decided_in_this_method": false}, "notes_on_the_results": {"notes": ["Both edges belong to the majority spin.", "The remaining notes are on the crystal's structure and ground state.", "One compound that might be among its lowest competing phases, Cu₅Co₁₉O₃₂ (structure by analogy, space group R3m, with 56 atoms in its primitive cell), went uncalculated, so the energy above the hull may be too low.", "The magnetic order is undecided, since the lowest states are too close to rank with confidence.", "The gap depends on the order: in r²SCAN+U and on the same k-points, another state, with opposed spins and no net moment, has a gap that is 0.15 eV narrower.", "In its magnetic order, a distortion strains the crystal by up to 1.2% and shifts atoms by up to 0.08 Å, which is averaged out in the structure that is given."]}, "run_times": {"this_property": ["HSE06 single point with band energies (24 atoms, 32 k-points, bands at 9 k-points, spin-polarised): 2.5 min on 16 vCPUs (AMD EPYC)."]}}